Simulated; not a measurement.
{"formula": "La5Sn2Si", "space_group": "Pbam", "property": "electric field gradients and quadrupole couplings", "method": {"name": "r²SCAN", "program": "dft", "known_error": "In our tests on 74 crystals, none a known magnet or with a U, 83 quadrupole couplings lay typically 10% from the measured ones, but small ones can be far off, and in four salts with nearly degenerate d orbitals Fe's Mössbauer splittings were mostly 1.6 to 3 times too large."}, "notes": ["The gradients are for atoms at rest. Vzz is the tensor's principal value of largest size. A coupling is the size of eQVzz/h, for the isotope's tabulated quadrupole moment Q (Stone, IAEA, INDC(NDS)-0833, 2021). A site's number counts its element's sites in the structure's order.", "Spin–orbit coupling is left out, which can move the gradients at and beside Sn. In our tests it moved some heavy elements' by next to nothing, and Bi's in Bi₂Se₃ by over half.", "The gradients are those of the magnetic state, whose order, uneven filling of the orbitals or slight distortion can give a site a gradient or an asymmetry that the structure's symmetry forbids. Where it makes a site's atoms differ, the largest is given. An NQR line leaves out the hyperfine field of that order, which would split it.", "The remaining notes are on the crystal's structure and ground state.", "r²SCAN can give a metal moments that are too large, or that the real one lacks, and can choose the wrong order."], "caution": "Some of these results are doubtful; see the notes after them.", "structure": {"cell": {"a": 8.493, "b": 13.092, "c": 4.798}, "sites": [["La", "2a", 0, 0, 0], ["La", "4g", 0.146, 0.2928, 0], ["La", "4h", 0.1963, 0.5681, 0.5], ["Sn", "4h", 0.0764, 0.829, 0.5], ["Si", "2c", 0, 0.5, 0]], "relaxed_in": "r²SCAN", "starting_structure": "a calculated one from the Alexandria database"}, "values": {"sites": {"La1": {"Vzz_1e21_V_per_m2": 26.4, "asymmetry": 0.42, "Vzz_axis": "at 90° to its shortest bond (to Sn)", "isotope": "139La", "quadrupole_coupling_size_MHz": 132, "highest_NQR_line_MHz": 27.7}, "La2": {"Vzz_1e21_V_per_m2": -3.51, "asymmetry": 0.99, "isotope": "139La", "quadrupole_coupling_size_MHz": 17.5, "highest_NQR_line_MHz": 3.35}, "La3": {"Vzz_1e21_V_per_m2": -6.01, "asymmetry": 0.25, "Vzz_axis": "at 56° to its shortest bond (to Si)", "isotope": "139La", "quadrupole_coupling_size_MHz": 29.9, "highest_NQR_line_MHz": 6.37}, "Sn": {"Vzz_1e21_V_per_m2": 4.45, "asymmetry": 0.64}, "Si": {"Vzz_1e21_V_per_m2": 2.9, "asymmetry": 0.24}}}, "ground_state": {"method": "r²SCAN", "program": "dft", "energy_above_hull_meV_per_atom": 19, "magnetic_order": "ferromagnetic", "kind_of_order_is_decided_in_this_method": false}, "notes_on_the_results": {"notes": ["At Sn and Si, a coarser mesh of k-points may change the gradient by up to a quarter, or by 0.04 × 10²¹ V/m² where it is small.", "Where the asymmetry is near 1, Vzz's sign and axis say little.", "The remaining notes are on the crystal's structure and ground state.", "The crystal lies 19 meV per atom above another structure of this formula, one built by analogy with a form of La₅TcSn₂, in space group Pnma.", "The magnetic order is undecided, since the lowest states are too close to rank with confidence."]}, "run_times": {"this_property": ["r²SCAN single point with electric field gradients, 2 runs (16 atoms, spin-polarised): 95 s (180 k-points) and 2.3 min (352 k-points) on 16 vCPUs (AMD EPYC)."]}}